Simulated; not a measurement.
{"formula": "BaSb2", "space_group": "P2_1/m", "property": "electric field gradients and quadrupole couplings", "method": {"name": "r²SCAN+rVV10", "program": "dft", "known_error": "In our tests on 74 crystals, 83 quadrupole couplings of various elements lay typically 10% from the measured ones, and within 25% four times in five, though small ones can be far off."}, "notes": ["The gradients are for atoms at rest. Vzz is the tensor's principal value of largest size. A coupling is the size of eQVzz/h, for the isotope's tabulated quadrupole moment Q (Stone, IAEA, INDC(NDS)-0833, 2021). A site's number counts its element's sites in the structure's order.", "Spin–orbit coupling is left out, which can move the gradients at and beside Sb. In our tests it moved some heavy elements' by next to nothing, and Bi's in Bi₂Se₃ by over half."], "caution": "Some of these results are doubtful; see the notes after them.", "structure": {"cell": {"a": 5.194, "b": 4.388, "c": 9.47, "beta": 101.14}, "sites": [["Ba", "2e", 0.0859, 0.25, 0.2151], ["Sb", "2e", 0.4536, 0.25, 0.8965], ["Sb", "2e", 0.6704, 0.25, 0.4782]], "relaxed_in": "r²SCAN+rVV10", "starting_structure": "a calculated one from the Materials Project"}, "values": {"sites": {"Ba": {"Vzz_1e21_V_per_m2": 3.4, "asymmetry": 0.32, "isotope": "137Ba", "quadrupole_coupling_size_MHz": 19.4, "highest_NQR_line_MHz": 9.87}, "Sb1": {"Vzz_1e21_V_per_m2": -45.5, "asymmetry": 0.14, "Vzz_axis": "along a", "isotope": "121Sb", "quadrupole_coupling_size_MHz": 597, "highest_NQR_line_MHz": 178}, "Sb2": {"Vzz_1e21_V_per_m2": -41.3, "asymmetry": 0.41, "Vzz_axis": "at 90° to its shortest bond (to Sb)", "isotope": "121Sb", "quadrupole_coupling_size_MHz": 543, "highest_NQR_line_MHz": 158}}}, "ground_state": {"method": "r²SCAN+rVV10", "program": "dft", "energy_above_hull_meV_per_atom": 0, "magnetic_order": "none"}, "notes_on_the_results": {"notes": ["By Löwdin's projections, Sb1's p orbital along the axis of Vzz holds 1.45 electrons, and the two across it 0.99 each on average; Sb2's p orbital along the axis of Vzz holds 1.42 electrons, and the two across it 0.99 each on average. These counts move charge from anions to cations, so they compare only between sites with like neighbours, and to about 0.03 electron. They can explain a change of tens of percent in a gradient, but no smaller one.", "At Ba, a coarser mesh of k-points may change the gradient by up to a quarter, or by 0.04 × 10²¹ V/m² where it is small.", "The remaining notes are on the crystal's structure and ground state.", "The ground state's bands, in r²SCAN+rVV10, touch or overlap only slightly, and that functional can close a real gap."]}, "run_times": {"this_property": ["r²SCAN+rVV10 single point with electric field gradients, 2 runs (6 atoms): 7 s (960 k-points) and 21 s (1,820 k-points) on 16 vCPUs (AMD EPYC).", "r²SCAN+rVV10 single point (6 atoms, 432 k-points): 6 s on 16 vCPUs (AMD EPYC).", "Together these used 9.1 vCPU-minutes."]}}